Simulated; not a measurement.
{"formula": "Cs2Ce2MgSe6", "space_group": "C2/m", "property": "electric field gradients and quadrupole couplings", "method": {"name": "r²SCAN+rVV10", "program": "dft", "known_error": "In our tests on 74 crystals, 83 quadrupole couplings of various elements lay typically 10% from the measured ones, and within 25% four times in five, though small ones can be far off."}, "notes": ["The gradients are for atoms at rest. Vzz is the tensor's principal value of largest size. A coupling is the size of eQVzz/h, for the isotope's tabulated quadrupole moment Q (Stone, IAEA, INDC(NDS)-0833, 2021). A site's number counts its element's sites in the structure's order.", "Spin–orbit coupling is left out, which can move the gradients at and beside Ce. In our tests it moved some heavy elements' by next to nothing, and Bi's in Bi₂Se₃ by over half.", "The remaining notes are on the crystal's structure and ground state.", "r²SCAN leaves the 4f electron of trivalent Ce at the Fermi level, which can make an insulator a metal. A partly filled 4f shell has several states in r²SCAN, and a calculation can end in one that is up to 0.1 eV per atom above the lowest.", "The gap in r²SCAN+rVV10 is typically 20 to 30% too narrow, by our tests."], "caution": "The crystal's structure or ground state is in some doubt; see the notes after the results.", "structure": {"cell": {"a": 7.191, "b": 12.392, "c": 8.776, "beta": 105.68}, "sites": [["Cs", "4g", 0, 0.1661, 0], ["Ce", "4h", 0, 0.3333, 0.5], ["Mg", "2c", 0, 0, 0.5], ["Se", "4i", 0.2683, 0, 0.3199], ["Se", "8j", 0.2252, 0.1643, 0.6814]], "relaxed_in": "r²SCAN+rVV10", "starting_structure": "a calculated one from the Alexandria database"}, "values": {"sites": {"Cs": {"Vzz_1e21_V_per_m2": -12.0, "asymmetry": 0.02, "isotope": "133Cs", "quadrupole_coupling_size_MHz": 0.997, "highest_NQR_line_MHz": 0.214}, "Ce": {"Vzz_1e21_V_per_m2": 6.19, "asymmetry": 0.03}, "Mg": {"Vzz_1e21_V_per_m2": -0.124, "asymmetry": 0.69, "Vzz_axis": "at 15° to its shortest bond (to Se)", "isotope": "25Mg", "quadrupole_coupling_size_MHz": 0.597, "highest_NQR_line_MHz": 0.166}, "Se1": {"Vzz_1e21_V_per_m2": 2.56, "asymmetry": 0.59}, "Se2": {"Vzz_1e21_V_per_m2": 2.33, "asymmetry": 0.76}}}, "ground_state": {"method": "r²SCAN+rVV10", "program": "dft", "energy_above_hull_meV_per_atom": 68, "magnetic_order": "none"}, "notes_on_the_results": {"notes": ["The remaining notes are on the crystal's structure and ground state.", "Its Ce comes out tetravalent, with no moment, which is doubtful in a compound without N, O, F or Cl: in our tests Ce was trivalent in all 30 such compounds that had a gap and a measured structure, though most of their formulas ask for that. So the real crystal, if it exists, may have moments on Ce, and then a narrower gap or none, whatever the method's usual error."]}, "run_times": {"this_property": ["r²SCAN+rVV10 single point with electric field gradients (11 atoms, 96 k-points): 45 s on 16 vCPUs (Intel Xeon)."]}}